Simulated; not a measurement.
{"formula": "Nd5Co2O12", "space_group": "P1", "property": "refractive index and optical absorption", "method": {"name": "r²SCAN+U by independent particles, moved to HSE06's gap, without excitons, local fields, phonons or spin–orbit coupling", "program": "our DFT code", "known_error": "We have no test on magnets or with 4f electrons held in the core, and in our tests on 54 other crystals with direct gaps over 1.2 eV, it missed the refractive index measured below the gap by 3% on average."}, "notes": ["The onsets share the error of HSE06's gap. In our tests on 44 magnetic insulators of 3d metals, HSE06 missed the measured gap, mostly an edge of absorption, by 0.7 eV on average, and was usually too wide.", "The remaining notes are on the crystal's structure and ground state.", "Nd is calculated as trivalent, with its 4f electrons held in the core, so their moment and levels are left out. Its PAW file is pslibrary's, regenerated with an added f projector that was set by agreement with VASP.", "In our tests on oxides, the gap in r²SCAN with a U missed measured ones by 0.5 eV on average, and was about as often too wide as too narrow.", "r²SCAN+U can choose the wrong magnetic order, or give one to a crystal that really has none.", "With a U, an order of the d orbitals can distort a crystal far more than it really does."], "caution": "Some of these results are doubtful; see the notes after them.", "structure": {"cell": {"a": 5.887, "b": 6.93, "c": 7.492, "alpha": 105.44, "beta": 90.06, "gamma": 115.09}, "sites": [["Nd", "1a", 0, 0, 0], ["Nd", "1a", 0, 0.0074, 0.4834], ["Nd", "1a", 0.3074, 0.6187, 0.1481], ["Nd", "1a", 0.6117, 0.2321, 0.8078], ["Nd", "1a", 0.6189, 0.2371, 0.291], ["Co", "1a", 0.0554, 0.6193, 0.646], ["Co", "1a", 0.5413, 0.6195, 0.6451], ["O", "1a", 0.2025, 0.9298, 0.7196], ["O", "1a", 0.2128, 0.9296, 0.2273], ["O", "1a", 0.299, 0.6213, 0.8072], ["O", "1a", 0.3032, 0.6174, 0.4798], ["O", "1a", 0.4039, 0.3128, 0.0675], ["O", "1a", 0.4091, 0.3201, 0.5722], ["O", "1a", 0.7084, 0.9185, 0.7194], ["O", "1a", 0.7097, 0.9247, 0.2238], ["O", "1a", 0.7986, 0.6174, 0.8122], ["O", "1a", 0.8059, 0.6208, 0.482], ["O", "1a", 0.8926, 0.3091, 0.5701], ["O", "1a", 0.9021, 0.3084, 0.0645]], "relaxed_in": "r²SCAN+U (U = 2.3 eV on Co)", "starting_structure": "a calculated one from the Alexandria database"}, "values": {"refractive_index_at_long_wavelengths": 2.4, "electronic_permittivity": 5.74, "refractive_index_at_589_nm": 2.78, "refractive_index_at_589_nm_by_polarisation": {"at 9° from a": 2.38, "at 11° from c": 2.67, "at 32° from b": 3.28}, "birefringence_at_long_wavelengths": 0.238, "birefringence_at_589_nm": 0.906, "abbe_number": null, "onset_of_direct_absorption_at_1_per_μm_eV": 1.86, "onset_above_band_gap_eV": 0.01, "onset_of_direct_absorption_at_10_per_μm_eV": 2.03, "direct_absorption_at_589_nm_per_μm": 17, "efficiency_of_an_ideal_solar_cell_0.5_μm_thick_by_direct_absorption_percent": 24.9}, "ground_state": {"method": "r²SCAN+U", "program": "our DFT code", "energy_above_hull_meV_per_atom": 59, "magnetic_order_without_4f_moments": "antiferromagnetic", "kind_of_order_is_decided_in_this_method": false}, "notes_on_the_results": {"notes": ["Every transition is moved up by 1.07 eV, which makes the least direct gap 1.86 eV, as in HSE06. That is also its band gap, to within 0.02 eV.", "The transition across r²SCAN+U's least direct gap is weak: its Kane energy 2|p|²/m is 0.01 eV, as a mean over polarisations. No transition at that point up to 3.0 eV higher has a mean Kane energy of 1 eV.", "The polarisations' onsets lie close together: their spread, from where one reaches 1 per μm to where all do, is 0.02 eV.", "Up to 9 eV, the mean ε₂, smoothed by 0.1 eV, has peaks of 3.3 at 2.2 eV, 3.9 at 3.2 eV, 4.2 at 4.0 eV and 3.1 at 5.1 eV.", "Light of 589 nm lies above the direct gap, so the index there is the real part of a complex one, which we haven't tested and which can change fast with the wavelength. The mean index doesn't rise from 656 nm to 486, where it is 2.95 and 2.49, so it has no Abbe number.", "Sunlight (AM1.5G) offers 18.3 mA/cm² above the band gap of 1.85 eV, of which a film 500 nm thick on a mirror, with no reflection at its front, absorbs 17.5. With only the radiative loss of a perfect absorber with that gap, a film's efficiency would be 24.9%. That is as uncertain as the absorption near the edge.", "The shift exceeds the gap that it corrects, so the strength of the absorption near the edge is uncertain. Where that absorption is strong, the index is uncertain too, even at long wavelengths. In a magnet one shift for all transitions is crude, and those within an ion's own shell, which colour many such crystals, are missing. The 4f electrons of Nd are held in the core, so every transition from or to them is missing, and the real crystal can absorb light below these onsets.", "The remaining notes are on the crystal's structure and ground state.", "The crystal's structure is within 0.1 Å of space group C2.", "The crystal's relaxation began in space group C2/m with 19 atoms in the primitive cell, and didn't keep that symmetry.", "The magnetic order is undecided, since the lowest states are too close to rank with confidence.", "The gap depends on the order: in r²SCAN+U and on the same k-points, another state, with a net moment of 3.0 μB per formula unit, has a gap that is 0.13 eV narrower."]}, "run_times": {"this_property": ["Our DFT code, HSE06 single point with band energies (38 atoms, 18 k-points, bands at 8 k-points, spin-polarised): 64 min on 32 vCPUs (Intel Xeon).", "Our DFT code, r²SCAN+U single point with independent-particle optics, 2 runs (38 atoms, 96 k-points, spin-polarised): 22 min (1 k-point for the optics, 119 empty bands) and 2.8 h (183 empty bands, k·p interpolation between the k-points) on 16 vCPUs (Intel Xeon).", "Together these used 85 vCPU-hours."]}}